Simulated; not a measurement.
{"formula": "Zn2MoO4(SeO3)", "space_group": "P2_1", "property": "relaxed structure and ground state", "method": {"name": "PBE", "program": "VASP 6.6.1", "in_general": "The crystal is relaxed with density functional theory in VASP, a plane-wave PAW code, using PBE, a GGA functional, with spin. DFT starts from a learned potential's guess (PET-MAD or PET-OMat) where that lies near the starting structure, and from the starting structure too where the guess goes far. A few collinear magnetic orders are tried wherever a moment survives, and the relaxation keeps the starting symmetry unless such an order lowers it. All this is at 0 K, for perfectly ordered crystals, without zero-point energy, spin–orbit coupling, a Hubbard U or long-range dispersion forces. VASP gives the energies, forces and stresses, and our own optimiser moves the atoms and the cell, with the stress corrected for the finite cutoff."}, "values": {"volume_Å3_per_atom": 15.03, "density_g_per_cm3": 4.19, "formation_energy_eV_per_atom": -1.488, "band_gap_eV": 3.76, "least_direct_gap_eV": 3.76, "magnetic_order": "none"}, "structure": {"cell": {"a": 5.186, "b": 8.709, "c": 7.412, "beta": 99}, "sites": [["Zn", "2a", 0.047, 0, 0.2767], ["Zn", "2a", 0.4291, 0.176, 0.9691], ["Mo", "2a", 0.4207, 0.6659, 0.4832], ["Se", "2a", 0.0386, 0.8747, 0.8935], ["O", "2a", 0.1605, 0.3405, 0.9401], ["O", "2a", 0.219, 0.708, 0.8902], ["O", "2a", 0.2068, 0.5269, 0.5539], ["O", "2a", 0.2605, 0.8444, 0.4461], ["O", "2a", 0.2478, 0.9881, 0.0475], ["O", "2a", 0.2954, 0.1837, 0.3458], ["O", "2a", 0.4894, 0.1055, 0.728]], "relaxed_in": "PBE", "starting_structure": "a measured one from the Crystallography Open Database", "before_relaxation": {"space_group": "P2_1", "cell": {"a": 5.181, "b": 8.324, "c": 7.154, "beta": 98.41}, "sites": [["Zn", "2a", 0.0326, 0, 0.2727], ["Zn", "2a", 0.4387, 0.1808, 0.9939], ["Mo", "2a", 0.4259, 0.6681, 0.4849], ["Se", "2a", 0.0429, 0.8792, 0.8822], ["O", "2a", 0.1622, 0.3446, 0.9532], ["O", "2a", 0.2018, 0.6987, 0.8757], ["O", "2a", 0.2207, 0.5145, 0.5447], ["O", "2a", 0.2507, 0.8475, 0.4551], ["O", "2a", 0.2667, 0.9731, 0.0444], ["O", "2a", 0.304, 0.1872, 0.3297], ["O", "2a", 0.4735, 0.1173, 0.7305]]}}, "measured": ["Measured at 293 K: a = 5.181 Å, b = 8.324 Å, c = 7.154 Å and β = 98.41° (Nguyen et al., Inorganic Chemistry, 2011; COD 4325286). The relaxed volume is 8.3% larger. In the measured cell, the relaxed fractional coordinates put every atom within 0.19 Å of its measured place."], "notes_on_the_results": {"notes": ["Relaxed Zn₂MoO₄(SeO₃): space group P2_1, 22 atoms in the primitive cell, 15.03 Å³ per atom, 4.19 g/cm³", "Neighbours: Zn1 has 6 O at 1.97 to 2.49 Å [ZnO₆ octahedron, uneven bonds, angles 69 to 104°]. Zn2 has 4 O at 1.96 to 2.02 Å [ZnO₄ tetrahedron, angles 99 to 122°]. Mo has 4 O (1 at 1.76, 2 at 1.78 and 1 at 1.79 Å) [MoO₄ tetrahedron]. Se has 3 O (1 at 1.73 and 2 at 1.75 Å) [SeO₃ trigonal pyramid]. O1 and O2 have 1 Se at 1.73 to 1.75 Å and 2 Zn (1 at 1.98 to 1.99 and 1 at 2.26 to 2.49 Å). O3, O4, O6 and O7 have 1 Mo at 1.76 to 1.79 Å and 1 Zn at 1.96 to 2.07 Å (Mo–O–Zn 121 to 151°). O5 has 1 Se at 1.75 Å and 2 Zn at 2.02 and 2.13 Å. The shortest Zn–Mo distance is 3.37 Å and Zn–Zn 3.59 Å.", "Formation energy: −1.488 eV per atom, from hcp Zn (space group P6_3/mmc), bcc Mo (space group Im-3m), trigonal Se (space group P3_121) and O₂ molecules.", "Magnetism: no moments survive from a start with parallel spins.", "Band gap (PBE): 3.76 eV, direct, at Γ."]}, "run_times": {"this_calculation": ["The learned potential PET-MAD, first guess at the structure, which DFT may not use (22 atoms): 18 s on 4 vCPUs (AMD EPYC).", "VASP, PBE single point, 2 runs (22 atoms): 78 s (60 k-points) and 81 s (20 k-points, spin-polarised, light settings) on 32 vCPUs (AMD EPYC).", "The learned potential PET-OMat, finite-difference Hessian to precondition DFT's relaxation (22 atoms): 11 s on 4 vCPUs (AMD EPYC).", "VASP, PBE relaxation (22 atoms, 20 k-points, 10 steps): 5.1 min on 32 vCPUs (AMD EPYC).", "VASP, PBE single point with band energies (22 atoms, 36 k-points, bands at 98 k-points): 3.7 min on 32 vCPUs (AMD EPYC).", "Together these used 6.1 vCPU-hours."]}}